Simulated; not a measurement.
{"formula": "Tl2PbNpS4", "space_group": "P2/m", "property": "effective masses", "method": {"name": "r²SCAN+rVV10 without spin–orbit coupling or phonons, as the bare bands' conductivity masses, averaged over each edge's carriers at 300 K", "program": "The DFT code and BoltzTraP2 26.3.1", "known_error": "We have no test on magnets or on bands as narrow as its electrons', whose masses depend strongly on the functional, and whose real carriers often hop as small polarons."}, "notes": ["A carrier's mass is the harmonic mean over directions.", "The distance to the next band is the least at one k-point, among the states within 0.1 eV of the edge.", "The moments are held in their order, which a real crystal may have lost at 300 K. Another order, even of nearly the same energy, can halve or double a heavy mass.", "Values are capped at 50 mₑ. A heavier mass is only rough, and the interpolation's noise can make it far too light.", "In reality an actinide's 5f bands are much changed by spin–orbit coupling and by correlation, which are left out, so the figures for any edge that is made of them are only a rough guide.", "The remaining notes are on the crystal's structure and ground state.", "A partly filled 5f shell has several states in r²SCAN, and a calculation can end in one that is up to 0.1 eV per atom above the lowest, with another gap and another ranking of the magnetic orders.", "The ground state's moments on neptunium are the spins alone, without the orbital moments that spin–orbit coupling brings. The real moments on neptunium, and their order, may be quite different, or they may vanish.", "r²SCAN puts the filled 5f levels of neptunium too high and the empty ones too low, so the real gap may be much wider than r²SCAN's.", "r²SCAN+rVV10 can choose the wrong magnetic order, or give one to a crystal that really has none."], "caution": "Some of these results are doubtful; see the notes after them.", "values": {"electron_mass_mₑ": 6.3, "electron_masses_by_direction_mₑ": {"along c": 4.3, "along b": 4.4, "normal to the bc plane": "over 50"}, "electron_density_of_states_mass_mₑ": 6.9, "effective_density_of_conduction_states_at_300_K_per_cm3": 4.6e+20, "distance_to_the_next_conduction_band_of_its_spin_eV": 0.04, "hole_mass_mₑ": 0.39, "hole_masses_by_direction_mₑ": {"along b": 0.26, "at 2° from [101]": 0.3, "at 6° from [10−1]": 1.9}, "hole_density_of_states_mass_mₑ": 0.49, "effective_density_of_valence_states_at_300_K_per_cm3": 8.7e+18, "distance_to_the_next_valence_band_of_its_spin_eV": 0.46}, "structure": {"cell": {"a": 7.217, "b": 4.11, "c": 7.683, "beta": 107.52}, "sites": [["Tl", "1a", 0, 0, 0], ["Tl", "1e", 0.5, 0.5, 0], ["Pb", "1f", 0, 0.5, 0.5], ["Np", "1g", 0.5, 0, 0.5], ["S", "2m", 0.2649, 0, 0.7081], ["S", "2n", 0.2851, 0.5, 0.297]], "relaxed_in": "r²SCAN+rVV10", "starting_structure": "a calculated one from the Alexandria database"}, "ground_state": {"method": "r²SCAN+rVV10", "program": "dft", "energy_above_hull_meV_per_atom": 9, "magnetic_order": "antiferromagnetic"}, "notes_on_the_results": {"notes": ["Electrons: 4.28 mₑ along c, 4.38 along b and 65 normal to the bc plane, with a harmonic mean of 6.29. Their density-of-states mass, with all bands and valleys, is 6.92 mₑ. At the edge's own wavevector, the next band of its spin lies 0.24 eV higher. Among the states within 0.1 eV of the edge, that vertical distance falls to about 0.04 eV.", "The gap of these bands, 0.47 eV, is well under HSE06's, 1.18, so a light band's mass is probably too light.", "The magnetic cell is twice as large as the crystal's primitive cell. That folds the bands, so the next band can be the same one, brought from another wavevector."]}, "run_times": {"this_property": ["r²SCAN+rVV10 single point with band energies, 7 runs (16 atoms, 100 k-points, spin-polarised): from 53 s (bands at 1 k-point) to 7.2 min (bands at 257 k-points) on 16 vCPUs, summing to 18 min.", "BoltzTraP2, band interpolation and Boltzmann transport (16 atoms, 10 bands, 714 irreducible k-points): 22 s on 4 vCPUs (Intel Xeon).", "Together these used 4.9 vCPU-hours."]}}